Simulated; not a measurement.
{"formula": "TlCrSeO6", "space_group": "P312", "property": "plasma frequency and Fermi velocity", "method": {"name": "r²SCAN", "program": "The DFT code and BoltzTraP2 26.3.1", "known_error": "In our tests on 28 metals, its plasma frequencies missed the measured ones by 13% in the median and were mostly too high, most of all in the magnets Fe and FeSn, at 1.7 and 2.6 times the measured."}, "notes": ["BoltzTraP2 interpolated the bands from 788 irreducible k-points. The sums over the Fermi surface are at 300 K, without spin–orbit coupling, averaged over magnetic domains. The plasma frequency is Drude's, unscreened. All electrons are taken to have one mean free path λ, which isn't calculated. Correlations that make electrons heavier are left out.", "These are the figures of the magnetic order that is given, and can change much with that order.", "The remaining notes are on the crystal's structure and ground state.", "Without a U, r²SCAN can turn an insulating oxide or halide with moments into a metal.", "r²SCAN can give a metal moments that are too large, or that the real one lacks, and can choose the wrong order."], "caution": "Some of these results are doubtful; see the notes after them.", "values": {"plasma_frequency_eV": 0.31, "rms_fermi_velocity_1e5_m_per_s": 1.35, "resistivity_times_mean_free_path_1e-16_ohm_m2": 889, "lowest_plasma_frequency_eV": 0.3, "highest_plasma_frequency_eV": 0.33, "resistivity_times_mean_free_path_along_best_axis_1e-16_ohm_m2": 864, "resistivity_times_mean_free_path_along_worst_axis_1e-16_ohm_m2": 946}, "structure": {"cell": {"a": 4.987, "c": 4.723}, "sites": [["Tl", "1a", 0, 0, 0], ["Cr", "1d", "1/3", "2/3", 0.5], ["Se", "1f", "2/3", "1/3", 0.5], ["O", "6l", 0.3809, 0.019, 0.7163]], "relaxed_in": "r²SCAN", "starting_structure": "a calculated one from the Alexandria database"}, "ground_state": {"method": "r²SCAN", "program": "dft", "energy_above_hull_meV_per_atom": 83, "magnetic_order": "antiferromagnetic"}, "notes_on_the_results": {"notes": ["The plasma frequency is 0.30 eV in the ab plane and 0.33 along c, with a root mean square of 0.31. On their own k-mesh, these sums have 0.023 states per eV and atom at the Fermi level.", "The resistivity times λ is 864 × 10⁻¹⁶ Ω m² in the ab plane and 946 along c, with a harmonic mean of 889.", "In this method it has few carriers, whose number rests on a slight overlap of the bands, so these figures are only rough.", "The remaining notes are on the crystal's structure and ground state.", "A non-collinear magnetic order, of which none was calculated, is likely to be lower."]}, "run_times": {"this_property": ["r²SCAN single point with band energies, 6 runs (18 atoms, 490 k-points, spin-polarised): from 83 s (bands at 320 k-points) to 2.5 min (bands at 297 k-points) on 16 vCPUs (Intel Xeon), summing to 12 min.", "BoltzTraP2, band interpolation and Boltzmann transport, 3 runs (18 atoms, 8 bands): from 5 s (297 irreducible k-points) to 7 s (788 irreducible k-points) on 4 vCPUs (AMD EPYC), summing to 18 s.", "Together these used 3.1 vCPU-hours."]}}